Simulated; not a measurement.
{"formula": "Nb5Ni4P4", "space_group": "I4/m", "property": "Bader charges", "method": {"name": "r²SCAN, with Bader's analysis of the density", "program": "our DFT code", "known_error": "In our tests on over 100 crystals, our DFT code's and VASP's mean charges of an element differed by 0.01 e in the median, and by about 0.3 e at most, in perchlorates, where our DFT code's match a calculation with all the electrons."}, "notes": ["Sites are numbered by element in the order of the structure's list, and are given only where an element's atoms differ by 0.05 e or more.", "A Bader charge is not an oxidation state: in a salt it's usually smaller, and in an alloy it also counts how the atoms share the space.", "Our own script averages the atoms' charges, and gives any maximum of the density on a bond between two like atoms of a non-metal or metalloid to those atoms.", "Electrons between the atoms, as in an electride, count as an atom's unless the density has a maximum there."], "structure": {"cell": {"a": 9.93, "c": 3.511}, "sites": [["Nb", "2a", 0, 0, 0], ["Nb", "8h", 0.3054, 0.3689, 0], ["Ni", "8h", 0.1097, 0.5845, 0], ["P", "8h", 0.0551, 0.2607, 0]], "relaxed_in": "r²SCAN", "starting_structure": "a calculated one from the Materials Project"}, "values": {"mean_charges_e": {"Nb": 1.04, "Ni": -0.09, "P": -1.2}, "charges_of_unlike_sites_e": {"Nb1": 0.71, "Nb2": 1.12}, "mean_basin_volumes_Å3": {"Nb": 13.8, "Ni": 10.8, "P": 15.2}}, "ground_state": {"method": "r²SCAN", "program": "our DFT code", "energy_above_hull_meV_per_atom": 0, "magnetic_order": "none"}, "run_times": {"this_property": ["Our DFT code, r²SCAN single point with Bader charges (13 atoms, 648 k-points): 14 s on 16 vCPUs (AMD EPYC)."]}}